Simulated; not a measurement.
{"formula": "Li2ZnF4", "space_group": "C2/m", "property": "effective masses", "method": {"name": "r²SCAN without spin–orbit coupling or phonons, as the bare bands' conductivity masses, averaged over each edge's carriers at 300 K", "program": "The DFT code and BoltzTraP2 26.3.1", "known_error": "We have no test on bands as narrow as its holes', whose masses depend strongly on the functional, and whose real carriers often hop as small polarons, while in our tests the electrons' masses of 12 semiconductors were 8% off HSE06's."}, "notes": ["A carrier's mass is the harmonic mean over directions.", "The distance to the next band is the least at one k-point, among the states within 0.1 eV of the edge.", "Coordinates of k are in the reciprocal axes of the conventional cell.", "The remaining notes are on the crystal's structure and ground state.", "The gap of a halide in r²SCAN is typically 25 to 35% too narrow, by our tests."], "caution": "The crystal's structure or ground state is in some doubt; see the notes after the results.", "structure": {"cell": {"a": 10.639, "b": 3.148, "c": 4.928, "beta": 106.27}, "sites": [["Li", "4i", 0.3456, 0, 0.4589], ["Zn", "2a", 0, 0, 0], ["F", "4i", 0.157, 0, 0.338], ["F", "4i", 0.4336, 0, 0.1902]], "relaxed_in": "r²SCAN", "starting_structure": "a calculated one from the Alexandria database"}, "values": {"electron_mass_mₑ": 0.67, "electron_masses_by_direction_mₑ": {"along b": 0.59, "at 15° from the normal to the ab plane": 0.68, "at 15° from a": 0.78}, "electron_density_of_states_mass_mₑ": 0.67, "effective_density_of_conduction_states_at_300_K_per_cm3": 1.4e+19, "conduction_bottom_at": "Γ", "distance_to_the_next_conduction_band_eV": 4.45, "hole_mass_mₑ": 4.2, "hole_masses_by_direction_mₑ": {"at 27° from [101]": 2.4, "along b": 3.8, "at 15° from [10−1]": 36}, "hole_density_of_states_mass_mₑ": 13, "effective_density_of_valence_states_at_300_K_per_cm3": 1.2e+21, "valence_top_at": "near k = (0, 0.31, 0.5)", "distance_to_the_next_valence_band_eV": 0.0}, "ground_state": {"method": "r²SCAN", "program": "dft", "energy_above_hull_meV_per_atom": 26, "magnetic_order": "none"}, "notes_on_the_results": {"notes": ["The remaining notes are on the crystal's structure and ground state.", "Learned potentials relaxed some other structures of this formula and put them higher, and DFT didn't calculate them, so one may still be lower."]}, "run_times": {"this_property": ["r²SCAN single point with band energies, 6 runs (7 atoms, 135 k-points): from 7 s (bands at 261 k-points) to 14 s (bands at 320 k-points) on 4 vCPUs (Intel Xeon), summing to 60 s.", "BoltzTraP2, band interpolation and Boltzmann transport (7 atoms, 3 bands, 740 irreducible k-points): 19 s on 4 vCPUs (AMD EPYC).", "Together these used 5.3 vCPU-minutes."]}}